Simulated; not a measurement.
{"formula": "Ni3Pd5", "space_group": "P4/mmm", "property": "plasma frequency and Fermi velocity", "method": {"name": "r²SCAN", "program": "The DFT code and BoltzTraP2 26.3.1", "known_error": "In our tests on 28 metals, its plasma frequencies missed the measured ones by 13% in the median and were mostly too high, most of all in the magnets Fe and FeSn, at 1.7 and 2.6 times the measured."}, "notes": ["BoltzTraP2 interpolated the bands from 200 irreducible k-points. The sums over the Fermi surface are at 300 K, without spin–orbit coupling. The plasma frequency is Drude's, unscreened. All electrons are taken to have one mean free path λ, which isn't calculated. Correlations that make electrons heavier are left out.", "These are the figures of the magnetic order that is given, and can change much with that order.", "The remaining notes are on the crystal's structure and ground state.", "r²SCAN can give a metal moments that are too large, or that the real one lacks, and can choose the wrong order."], "caution": "The crystal's structure or ground state is in some doubt; see the notes after the results.", "values": {"plasma_frequency_eV": 6.11, "rms_fermi_velocity_1e5_m_per_s": 4.36, "resistivity_times_mean_free_path_1e-16_ohm_m2": 7.79, "lowest_plasma_frequency_eV": 5.56, "highest_plasma_frequency_eV": 6.36, "resistivity_times_mean_free_path_along_best_axis_1e-16_ohm_m2": 6.85, "resistivity_times_mean_free_path_along_worst_axis_1e-16_ohm_m2": 10.7, "spin_polarisation_of_current_percent": 37}, "structure": {"cell": {"a": 2.732, "c": 14.408}, "sites": [["Ni", "1a", 0, 0, 0], ["Ni", "2h", 0.5, 0.5, 0.3786], ["Pd", "1b", 0, 0, 0.5], ["Pd", "2g", 0, 0, 0.2603], ["Pd", "2h", 0.5, 0.5, 0.1184]], "relaxed_in": "r²SCAN", "starting_structure": "a calculated one from the Alexandria database"}, "ground_state": {"method": "r²SCAN", "program": "dft", "energy_above_hull_meV_per_atom": 18, "magnetic_order": "ferromagnetic"}, "notes_on_the_results": {"notes": ["The plasma frequency is 6.36 eV in the ab plane and 5.56 along c, with a root mean square of 6.11.", "The resistivity times λ is 6.85 × 10⁻¹⁶ Ω m² in the ab plane and 10.7 along c, with a harmonic mean of 7.79.", "The mean plasma frequency is 5.06 eV for the majority spin and 3.43 eV for the minority spin, which add in squares. In these sums the two spins have 0.12 and 0.89 states per eV and atom, with root-mean-square velocities of 10.5 and 2.60 × 10⁵ m/s. With one relaxation time, the current's spin polarisation is 37%, in favour of the majority spin.", "The remaining notes are on the crystal's structure and ground state.", "Learned potentials relaxed some other structures of this formula and put them higher, and DFT didn't calculate them, so one may still be lower."]}, "run_times": {"this_property": ["r²SCAN single point with band energies, 3 runs (8 atoms, 800 k-points, spin-polarised): from 13 s (bands at 200 k-points) to 19 s (bands at 320 k-points) on 16 vCPUs (AMD EPYC), summing to 49 s.", "BoltzTraP2, band interpolation and Boltzmann transport, 2 runs (8 atoms, 31 bands): 63 s (84 irreducible k-points) and 72 s (200 irreducible k-points) on 4 vCPUs (AMD EPYC).", "Together these used 22 vCPU-minutes."]}}